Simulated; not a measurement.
{"formula": "AsS2", "space_group": "P2_1", "property": "refractive index and optical absorption", "method": {"name": "r²SCAN+rVV10 by independent particles, moved to HSE06's gap, without excitons, local fields, phonons or spin–orbit coupling", "program": "our DFT code", "known_error": "In our tests on 54 crystals with direct gaps over 1.2 eV, it missed the refractive index measured below the gap by 3% on average, while Abbe numbers were about a quarter too high, and absorption near the edge was often only half the measured."}, "notes": ["Local fields would lower the index and the absorption most for light polarised perpendicular to its chains.", "The onsets share the error of HSE06's gap. In our tests on 150 semiconductors to which it gave 1 to 4 eV, HSE06 missed the measured gap by 0.3 eV on average, and was up to about 1 eV too narrow in ionic ones.", "The remaining notes are on the crystal's structure and ground state.", "The gap in r²SCAN+rVV10 is typically 20 to 30% too narrow, by our tests."], "caution": "Some of these results are doubtful; see the notes after them.", "structure": {"cell": {"a": 7.154, "b": 10.007, "c": 7.923, "beta": 106.17}, "sites": [["As", "2a", 0.0354, 0, 0.3759], ["As", "2a", 0.1107, 0.5092, 0.1562], ["As", "2a", 0.2676, 0.2839, 0.9375], ["As", "2a", 0.4055, 0.2906, 0.4684], ["S", "2a", 0.051, 0.2848, 0.6595], ["S", "2a", 0.0532, 0.2877, 0.1117], ["S", "2a", 0.237, 0.9742, 0.6591], ["S", "2a", 0.2692, 0.0007, 0.2194], ["S", "2a", 0.3186, 0.5055, 0.9783], ["S", "2a", 0.3191, 0.5065, 0.4359], ["S", "2a", 0.3616, 0.7884, 0.6858], ["S", "2a", 0.3956, 0.8155, 0.2457]], "relaxed_in": "r²SCAN+rVV10", "starting_structure": "a calculated one from the Materials Project"}, "values": {"refractive_index_at_long_wavelengths": 2.79, "electronic_permittivity": 7.78, "refractive_index_at_589_nm": 3.12, "refractive_index_at_589_nm_by_polarisation": {"perpendicular to the bc plane": 3.07, "along b": 3.11, "along c": 3.18}, "birefringence_at_long_wavelengths": 0.142, "birefringence_at_589_nm": 0.117, "abbe_number": null, "onset_of_direct_absorption_at_1_per_μm_eV": 2.13, "onset_above_band_gap_eV": 0.07, "onset_of_direct_absorption_at_10_per_μm_eV": 2.93, "direct_absorption_at_589_nm_per_μm": 0.77, "efficiency_of_an_ideal_solar_cell_0.5_μm_thick_by_direct_absorption_percent": 17.8}, "ground_state": {"method": "r²SCAN+rVV10", "program": "our DFT code", "energy_above_hull_meV_per_atom": 19, "magnetic_order": "none"}, "notes_on_the_results": {"notes": ["Every transition is moved up by 0.62 eV, which makes the least direct gap 2.06 eV, as in HSE06. That is also its band gap.", "The transition across r²SCAN+rVV10's least direct gap, at Γ, is weak: its Kane energy 2|p|²/m is 0.58 eV, as a mean over polarisations. The first transition at that point whose mean Kane energy is 1 eV or more lies 1.23 eV higher.", "Some polarisation reaches 1 per μm at 2.06 eV, and at 2.59 eV all of them do, a spread of 0.53 eV.", "Up to 9 eV, the mean ε₂, smoothed, has a peak of 11 at 4.1 eV.", "Light of 589 nm lies above the direct gap, so the index there is the real part of a complex one, which we haven't tested and which can change fast with the wavelength. The mean index rises by 0.2998 from 656 to 486 nm, for an Abbe number of 7.1, which doesn't count, since the crystal absorbs at or near those wavelengths.", "Sunlight (AM1.5G) offers 13.4 mA/cm² above the band gap of 2.06 eV, of which a film 500 nm thick on a mirror, with no reflection at its front, absorbs 11.0. With only the radiative loss of a perfect absorber with that gap, a film's efficiency would be 17.8%.", "The remaining notes are on the crystal's structure and ground state.", "Only estimates put some other structures of this formula higher, so one may still be lower. They rest partly on a stored DFT result in ABINIT's r²SCAN, shifted by a fit to the scale of our DFT code's r²SCAN+rVV10, and partly on a structure that a learned potential relaxed, and DFT didn't."]}, "run_times": {"this_property": ["Our DFT code, HSE06 single point (24 atoms, 36 k-points): 4.7 min on 32 vCPUs (AMD EPYC).", "Our DFT code, r²SCAN+rVV10 single point with independent-particle optics, 2 runs (24 atoms, 36 k-points): 36 s (1 k-point for the optics, 35 empty bands) and 7.0 min (102 empty bands) on 16 vCPUs.", "Together these used 4.5 vCPU-hours."]}}